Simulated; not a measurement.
{"formula": "InSbCl6", "space_group": "P3", "property": "spin–orbit splittings at the band edges", "method": {"name": "r²SCAN with spin–orbit coupling", "program": "dft", "known_error": "In our tests on 11 semiconductors with no atom heavier than tellurium, r²SCAN's split-off energies were typically 5% under the measured ones (in Carrier and Wei, arXiv:cond-mat/0403409), while its gaps are usually too narrow, and its spin splittings have had only one test against measurement (Sakano et al., arXiv:1205.3005)."}, "notes": ["The bands, and so the gap, were made self-consistent with spin–orbit coupling, with no atom moved.", "The remaining notes are on the crystal's structure and ground state.", "The crystal's structure is within 0.1 Å of space group P312.", "The gap of a halide in r²SCAN+rVV10 is typically 25 to 35% too narrow, by our tests."], "caution": "The crystal's structure or ground state is in some doubt; see the notes after the results.", "values": {"r²SCAN_gap_without_the_coupling_eV": 3.05, "r²SCAN_gap_with_the_coupling_eV": 3.04, "valence_top_at": "A", "conduction_bottom_at": "Γ", "valence_spin_splitting_meV": 0, "valence_spin_splitting_coefficient_α_eV_Å": "under 0.05", "conduction_spin_splitting_meV": 0, "conduction_spin_splitting_coefficient_α_eV_Å": "under 0.05"}, "structure": {"cell": {"a": 6.58, "c": 5.986}, "sites": [["In", "1a", 0, 0, 0], ["Sb", "1b", "1/3", "2/3", 0.0006], ["Cl", "3d", 0.0026, 0.6868, 0.2434], ["Cl", "3d", 0.0088, 0.3187, 0.7545]], "relaxed_in": "r²SCAN+rVV10", "starting_structure": "a calculated one from the Open Quantum Materials Database"}, "ground_state": {"method": "r²SCAN+rVV10", "program": "dft", "energy_above_hull_meV_per_atom": 51, "magnetic_order": "none"}, "notes_on_the_results": {"notes": ["Without the coupling, neither edge is a threefold level that lies clear of the other bands, so no split-off energy is given.", "Spins at the valence edge: the band's two branches lie within 1 meV of each other. Near A they have no splitting that is linear in k, or one with a coefficient under 0.05 eV Å. The fit gives about 0.018, which is too small to be resolved here.", "Spins at the conduction edge: the band's two branches lie within 1 meV of each other. Near Γ they have no splitting that is linear in k, or one with a coefficient under 0.05 eV Å. The fit gives about 0.025, which is too small to be resolved here.", "The remaining notes are on the crystal's structure and ground state.", "The crystal's relaxation began in space group P1 with 8 atoms in the primitive cell, and ended within 0.03 Å of the higher symmetry of space group P3.", "Started from a learned potential's guess instead, DFT relaxes the crystal into another form, with space group P1 and 27.91 Å³ per atom, which is 4 meV per atom lower."]}, "run_times": {"this_property": ["r²SCAN single point (8 atoms, 48 k-points): 16 s on 4 vCPUs (Intel Xeon).", "r²SCAN single point (8 atoms, 216 k-points): 9 s on 16 vCPUs (Intel Xeon).", "r²SCAN single point with band energies (8 atoms, 48 k-points, bands at 189 k-points): 21 s on 16 vCPUs (Intel Xeon).", "r²SCAN single point with band energies (8 atoms, 48 k-points, bands at 14 k-points): 16 s on 4 vCPUs (Intel Xeon).", "r²SCAN+SOC single point with band energies (8 atoms, 48 k-points, with a search for the band edges over many further k-points): 43 s on 16 vCPUs (Intel Xeon).", "Together these used 22 vCPU-minutes."]}}